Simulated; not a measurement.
{"formula": "Sr3Ni3Ga4", "space_group": "R3m", "property": "relaxed structure and formation energy", "method": {"name": "r²SCAN", "program": "dft", "known_error": "On alloys and other crystals with few anions or none in our tests, it missed measured formation enthalpies by 0.05 eV per atom and volumes by 1.5% on average. Its competing phases and elements may have used any of our builds. Put on one zero, their energies agreed within 0.13 meV per atom in nine of ten, but about one magnetic run in fifty ended in another state."}, "notes": ["A learned potential took the relaxation's first steps, and DFT finished it. No distortion of lower symmetry was looked for, except any that an order of spins or orbitals brings, so the crystal may be unstable against one.", "The hull is built from a list of measured and predicted phases of these elements, in the same method. Most of those were relaxed by a learned potential and then loosely by DFT, which in a few left the potential's cell as it was.", "In our tests the cohesive energies of 22 transition metals missed by 0.4 eV per atom on average, and a compound carries its elements' errors in proportion.", "The states at the Fermi level are averaged over about 0.1 eV.", "A label such as Ga1 counts that element's sites, in the structure's order.", "The formation energy is relative to fcc Sr (ferromagnetic in r²SCAN, unlike the real metal; the moments lower that metal by about 8 meV per Sr atom), ferromagnetic fcc Ni and α-Ga.", "Our list of phases has no other structure of this formula, so none was compared."], "values": {"formation_energy_eV_per_atom": -0.466, "energy_above_hull_meV_per_atom": 0, "cohesive_energy_eV_per_atom": 3.54, "band_gap_eV": 0.0, "states_at_fermi_level_per_eV_per_atom": 0.25, "unenhanced_sommerfeld_coefficient_mJ_per_K2_per_mol_of_atoms": 0.59, "density_g_per_cm3": 5.6, "volume_Å3_per_atom": 21.3, "magnetic_order": "none", "dimensions_of_bonding": 3, "is_polar": true, "nearest_neighbours_Å": {"Ni–Ga": 2.35, "Sr–Ni": 3.06}, "neighbours": {"Sr": "3 Ni (1 at 3.06 and 2 at 3.16 Å), 8 Ga at 3.31 to 3.60 Å and 4 Sr at 3.92 Å", "Ni": "4 Ga (1 at 2.35, 2 at 2.40 and 1 at 2.60 Å), 2 Ni at 2.60 Å and 3 Sr (1 at 3.06 and 2 at 3.16 Å)", "Ga1": "3 Ni at 2.60 Å, 3 Ga at 2.66 Å and 6 Sr (3 at 3.38 and 3 at 3.60 Å) [distorted icosahedron]", "Ga2": "3 Ni (1 at 2.35 and 2 at 2.40 Å), 1 Ga at 2.66 Å and 6 Sr at 3.31 to 3.49 Å"}, "lowest_mixture_of_other_formulas": [{"formula": "Sr3Ni4Ga4", "space_group": "I-43m", "share_of_atoms": 0.694, "formation_energy_eV_per_atom": -0.421, "structure_is_by_analogy": true}, {"formula": "Sr8Ga7", "space_group": "P2_13", "share_of_atoms": 0.163, "formation_energy_eV_per_atom": -0.481, "structure_is_from": "the Materials Project"}, {"formula": "SrNi2Ga3", "space_group": "Cmcm", "share_of_atoms": 0.143, "formation_energy_eV_per_atom": -0.506, "structure_is_by_analogy": true}], "energy_above_that_mixture_meV_per_atom": -23}, "structure": {"cell": {"a": 10.31, "c": 6.942}, "sites": [["Sr", "9b", 0.1321, 0.8679, 0], ["Ni", "9b", 0.2494, 0.7506, 0.3217], ["Ga", "3a", 0, 0, 0.349], ["Ga", "9b", 0.1371, 0.8629, 0.4979]], "relaxed_in": "r²SCAN", "before_relaxation": {"source": "a calculated one from the Open Quantum Materials Database", "space_group": "R3m", "cell": {"a": 10.396, "c": 6.961}, "sites": [["Sr", "9b", 0.132, 0.868, 0], ["Ni", "9b", 0.2501, 0.7499, 0.3228], ["Ga", "3a", 0, 0, 0.345], ["Ga", "9b", 0.1377, 0.8623, 0.4975]]}}, "notes_on_the_results": {"notes": ["The relaxed crystal is itself among the listed phases, one from OQMD.", "No lower state came from starting with parallel spins.", "It has no gap, as the valence and conduction bands overlap, by at least 0.24 eV."]}, "run_times": {"relaxation_and_ground_state": ["The learned potential PET-OMat, first guess at the structure, which DFT may not use (10 atoms): 11 s on 4 vCPUs (AMD EPYC).", "r²SCAN single point, 5 runs (10 atoms): from 13 s (180 k-points, light settings) to 36 s (180 k-points, spin-polarised, light settings) on 4 vCPUs (Intel Xeon), summing to 1.8 min.", "r²SCAN relaxation (10 atoms, 6×6×6 k-mesh, 5 steps): 25 s on 4 vCPUs (Intel Xeon 6975P-C).", "r²SCAN single point with band energies, 4 runs (10 atoms, 6×6×6 k-mesh): from 13 s (bands at 18 k-points) to 3.8 min (bands at 399 k-points) on 4 vCPUs (AMD EPYC), summing to 4.8 min.", "Together these used 29 vCPU-minutes."]}}